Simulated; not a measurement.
{"formula": "LuY3O6", "space_group": "C2", "property": "point defect", "of": {"defect": "interstitial Y"}, "method": {"name": "DD-RSH-CAM supercell at one k-point, with the atoms held where r²SCAN left them after a search in PBEsol, and corrected for its size", "program": "VASP 6.6.1, with our DFT code for the band gap and the permittivities, and pydefect 0.10.1 for the correction"}, "notes": ["Charges from +3 to −3 were calculated, in a supercell of 80 atoms whose images lie 10.5 Å apart. There, at one mean-value k-point, away from Γ, VASP relaxed 21 defect structures with PBEsol, and then, with r²SCAN, the best at each charge that the defect held. A relaxation stops, often at its first step in the second functional, once it is predicted to gain under 4 meV more in the first or 8 meV in the second, and that gain is counted. One that runs out of steps may have up to 50 meV left. The size correction (after Kumagai and Oba) uses a static permittivity of 12.7 to 12.9 by axis.", "Each charge's spin was chosen at a k-point that splits degenerate levels, and in PBEsol unless another came close there, so a higher one may be the true one. Only its likeliest places were calculated, so a lower one may have been missed. Only the nearest neighbours are listed, so longer bonds may be left out.", "The remaining notes are on the crystal's structure and ground state.", "The gap in r²SCAN is typically 20 to 30% too narrow, by our tests."], "caution": "Some of these results are doubtful; see the notes after them.", "values": {"host_band_gap_eV": 7.02, "stable_charges": [3, 2, 0, -2], "further_charges_may_be_stable": true, "transition_levels": [{"charges": "+3/+2", "above_valence_band_eV": 5.0, "below_conduction_band_eV": 2.03}, {"charges": "+2/0", "above_valence_band_eV": 5.6, "below_conduction_band_eV": 1.42}, {"charges": "0/-2", "above_valence_band_eV": 6.21, "below_conduction_band_eV": 0.82}]}, "structure": {"cell": {"a": 14.913, "b": 10.548, "c": 10.543, "beta": 134.99}, "sites": [["Lu", "2a", 0, 0, 0], ["Lu", "2a", 0, 0.498, 0], ["Lu", "4c", 0.249, 0.2819, 0.2166], ["Y", "2b", 0, 0.0636, 0.5], ["Y", "2b", 0, 0.5656, 0.5], ["Y", "4c", 0.0009, 0.2808, 0.2478], ["Y", "4c", 0.0005, 0.7827, 0.7504], ["Y", "4c", 0.2174, 0.5319, 0.4671], ["Y", "4c", 0.2187, 0.0319, 0.969], ["Y", "4c", 0.249, 0.7819, 0.2809], ["O", "4c", 0.0959, 0.6501, 0.2038], ["O", "4c", 0.0981, 0.4119, 0.4879], ["O", "4c", 0.0995, 0.1517, 0.995], ["O", "4c", 0.1017, 0.9104, 0.7087], ["O", "4c", 0.128, 0.9249, 0.2778], ["O", "4c", 0.1285, 0.423, 0.9793], ["O", "4c", 0.1301, 0.1409, 0.4787], ["O", "4c", 0.1305, 0.6427, 0.7814], ["O", "4c", 0.1395, 0.8818, 0.0202], ["O", "4c", 0.1409, 0.1842, 0.7626], ["O", "4c", 0.1417, 0.3798, 0.2587], ["O", "4c", 0.1432, 0.6863, 0.5239]], "relaxed_in": "r²SCAN", "starting_structure": "a guess, made by putting other elements into another crystal's structure, and relaxing or resizing it with learned potentials"}, "ground_state": {"method": "r²SCAN", "program": "our DFT code", "energy_above_hull_meV_per_atom": 2, "magnetic_order": "none"}, "notes_on_the_results": {"notes": ["VASP then ran DD-RSH-CAM on seven of the defect's structures and on the perfect cell, with the atoms held. Those are the states that were stable in r²SCAN or might become so, and the hybrid hasn't tested any other charge. The valence-band top is the perfect cell's highest level, moved by r²SCAN's step from its k-point to the true top, and the gap of 7.0 eV is DD-RSH-CAM's by our DFT code. DD-RSH-CAM's share of exact exchange falls from 100% at short range to 26% at long range, which is the inverse of the crystal's electronic permittivity, and is half way between at 0.3 Å.", "As the Fermi level rises through the gap, the defect's charge goes from +3 to +2, then 0, then −2. (+3/+2) lies 5.00 eV above the valence-band top and 2.03 eV below the conduction-band bottom. (+2/0) lies 5.60 eV above the valence-band top and 1.42 eV below the conduction-band bottom. It takes more than one electron at once, but there the charge +1 lies 0.00 eV higher, so near that a negative U isn't shown. (0/−2) lies 6.21 eV above the valence-band top and 0.82 eV below the conduction-band bottom. It takes more than one electron at once, but there the charge −1 lies 0.03 eV higher, so near that a negative U isn't shown.", "Counting from the valence-band top, the study from r²SCAN's energies, in HSE06's gap of 5.6 eV, has (+3/+2) at 3.91 eV; (+2/0) at 4.47 eV; (0/−1) at 5.06 eV; (−1/−2) at 5.13 eV. That puts (+3/+2) 1.69 eV, (+2/0) 1.12 eV, (0/−1) 0.53 eV and (−1/−2) 0.47 eV below HSE06's conduction-band bottom.", "At a charge of +3, it has 6 O at 2.19 to 2.35 Å. At a charge of +2, with one unpaired electron and 54% of the atoms' spin on one Y, it has 6 O at 2.20 to 2.41 Å, and one Y atom has moved 0.7 Å away from it. At a charge of 0, with one unpaired electron and 45% of the atoms' spin on three Y, it has 6 O at 2.20 to 2.34 Å. At a charge of −2, with three unpaired electrons and 50% of the atoms' spin on five Y and one Lu, it has 6 O at 2.22 to 2.31 Å.", "In r²SCAN another spin lay about as low at a charge of −1. The hybrid wasn't run with that spin, so such a charge may be more stable than it seems here.", "In the study in r²SCAN, the last electron at a charge of −2 is bound hardly more deeply, if at all, than one that traps itself in the perfect crystal, which gains perhaps 0.42 eV with its self-interaction avoided. So it may belong or pass to the host, and that charge may not be stable. In our tests on nine oxides of Zn, Cd or main-group metals, DD-RSH-CAM's gap was always wider than the measured one, by 0.7 eV on average. So this gap may be too wide, and levels may lie nearer one edge or both than is given."], "on_the_method": {"known_error": "This sort of defect wasn't checked systematically, but donors' levels deeper than 0.1 eV were 0.4 eV from measured ones on average, and anion vacancies' 0.2 eV."}}, "run_times": {"this_property": ["Our DFT code, r²SCAN DFPT permittivity and Born charges with their ground state (40 atoms, 24 k-points, further k-points of its own for the field's response): 58 s on 16 vCPUs (AMD EPYC).", "Our DFT code, RPA@r²SCAN dielectric matrix at one q-point with its ground state (40 atoms, 1 k-point, 2,447 empty bands, 100 eV screening cutoff): 45 s on 16 vCPUs (AMD EPYC).", "Our DFT code, DD-RSH-CAM single point (40 atoms, 2×2×2 k-mesh): 2.1 min on 16 vCPUs (AMD EPYC).", "Our DFT code, DD-RSH-CAM's screened stand-in single point with band energies (40 atoms, 2×2×2 k-mesh, bands at 2 k-points): 3.7 min on 16 vCPUs (AMD EPYC).", "Our DFT code, r²SCAN single point (40 atoms, 24 k-points): 16 s on 16 vCPUs (AMD EPYC).", "Our DFT code, HSE06 single point with band energies (40 atoms, 2×2×2 k-mesh, bands at 2 k-points): 5.1 min on 16 vCPUs (AMD EPYC).", "Our DFT code, r²SCAN single point with band energies (40 atoms, 32 k-points, bands at 4 k-points): 25 s on 16 vCPUs (AMD EPYC).", "Our DFT code, r²SCAN DFPT Γ-point phonons, permittivity and Born charges with their ground state (40 atoms, 24 k-points, further k-points of its own for the field's response): 5.0 min on 16 vCPUs (AMD EPYC).", "pydefect, finite-size charge corrections, 32 runs: 2 to 3 s each on 4 vCPUs, summing to 70 s.", "Its runs, timed or not, include those on the perfect crystal, and the semilocal search for the defect's structures."]}}